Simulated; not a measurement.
{"formula": "Ni5Ge3", "space_group": "C2/c", "property": "vacancy", "of": {"defect": "Ge vacancy", "site": ["Ge", "8f", 0.1509, 0.0663, 0.5488], "charge": 0}, "method": {"name": "r²SCAN supercell, relaxed in a fixed cell", "program": "dft", "known_error": "In 25 pure metals the vacancy's energy was 0.3 eV from the measured one on average and up to 1.1 eV off; no alloy or metallic compound was checked, and of magnetic compounds only two oxides, whose O vacancies were 0.3 and 0.9 eV too high."}, "notes": ["It is in a supercell of 96 atoms that repeats every 10.7 Å.", "In the compound the chemical potential of Ge is at most its element's, and wherever it is lower, the vacancy costs less by as much.", "An element's sites are numbered in the order in which the structure lists them."], "structure": {"cell": {"a": 10.726, "b": 6.675, "c": 6.307, "beta": 120.93}, "sites": [["Ni", "4c", 0.25, 0.25, 0], ["Ni", "8f", 0.0729, 0.2437, 0.1455], ["Ni", "8f", 0.174, 0.4136, 0.5859], ["Ge", "4e", 0, 0.6033, 0.25], ["Ge", "8f", 0.1509, 0.0663, 0.5488]], "relaxed_in": "r²SCAN", "starting_structure": "a calculated one from the Materials Project"}, "values": {"formation_energy_with_its_atom_put_in_its_element_eV": 1.97, "the_same_with_no_atom_moved_eV": 2.26, "element_as": "Ge (space group Fd-3m)", "change_of_net_moment_muB": 0.0}, "ground_state": {"method": "r²SCAN", "program": "dft", "energy_above_hull_meV_per_atom": 0, "magnetic_order": "none"}, "notes_on_the_results": {"notes": ["Of the sites that DFT relaxed, the cheapest is Ge2.", "Relaxing moves the nearest atoms: 8 Ni by between 0.47 Å inwards and 0.12 Å outwards. The distances that shorten by 0.4 Å or more, to under 3.6 Å, are 1 Ni–Ni from 3.23 to 2.68 Å, 1 Ni–Ni from 3.36 to 2.70 Å and 1 Ni–Ni from 3.82 to 3.40 Å.", "A learned potential (PET-OMat) gave DFT its first guesses, and found no other low minimum by pushing the atoms around this vacancy. From the undistorted crystal, DFT reached the same energy. Also relaxed: another Ge2, at the same energy (its largest move is Ni's 0.51 Å and its shortest new contact is Ni–Ni at 2.67 Å); Ge1, 0.09 eV higher (its largest move is Ni's 0.16 Å); another Ge1, 0.09 eV higher (its largest move is Ni's 0.16 Å).", "The remaining notes are on the crystal's structure and ground state.", "The crystal's relaxation began in space group C2 with 16 atoms in the primitive cell, and ended within 0.03 Å of the higher symmetry of space group C2/c."]}, "run_times": {"this_property": ["The learned potential PET-OMat, relaxations of a supercell with a vacancy (95 atoms, 4 defect positions): 69 s on 16 vCPUs (AMD EPYC).", "r²SCAN relaxation in a fixed cell, 7 runs (20 k-points): from 3.7 min (95 atoms, 5 steps) to 14 min (95 atoms, 8 steps) on 16 vCPUs (AMD EPYC), summing to 46 min.", "r²SCAN single point, 21 runs: from 80 s (16 atoms, 810 k-points) to 15 min (95 atoms, 135 k-points) on 16 vCPUs (AMD EPYC), summing to 2.4 h.", "r²SCAN single point (16 atoms, 120 k-points): 64 s on 4 vCPUs (AMD EPYC).", "Together these used 52 vCPU-hours.", "Its runs, timed or not, include those on the perfect crystal, but not any shared ones behind its element's energy."]}}